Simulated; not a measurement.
{"formula": "Nb3RuB7", "space_group": "Cmcm", "property": "relaxed structure and formation energy", "method": {"name": "r²SCAN", "program": "dft", "known_error": "On alloys and other crystals with few anions or none in our tests, it missed measured formation enthalpies by 0.05 eV per atom and volumes by 1.5% on average. Its competing phases and elements may have used any of our builds. Put on one zero, their energies agreed within 0.13 meV per atom in nine of ten, but about one magnetic run in fifty ended in another state."}, "notes": ["A learned potential took the relaxation's first steps, and DFT finished it. No distortion of lower symmetry was looked for, except any that an order of spins or orbitals brings, so the crystal may be unstable against one.", "The hull is built from a list of measured and predicted phases of these elements, in the same method. Most of those were relaxed by a learned potential and then loosely by DFT, which in a few left the potential's cell as it was.", "In our tests the cohesive energies of 22 transition metals missed by 0.4 eV per atom on average, and a compound carries its elements' errors in proportion.", "The states at the Fermi level are averaged over about 0.1 eV.", "A label such as Nb1 counts that element's sites, in the structure's order.", "The formation energy is relative to bcc Nb, hcp Ru and α-rhombohedral B.", "Our list of phases has no other structure of this formula, so none was compared."], "values": {"formation_energy_eV_per_atom": -0.614, "energy_above_hull_meV_per_atom": 69, "cohesive_energy_eV_per_atom": 6.88, "band_gap_eV": 0.0, "states_at_fermi_level_per_eV_per_atom": 0.24, "unenhanced_sommerfeld_coefficient_mJ_per_K2_per_mol_of_atoms": 0.58, "density_g_per_cm3": 7.25, "volume_Å3_per_atom": 9.49, "magnetic_order": "none", "dimensions_of_bonding": 3, "is_polar": false, "nearest_neighbours_Å": {"B–B": 1.68, "Ru–B": 2.21, "Nb–B": 2.37}, "neighbours": {"Nb1": "11 B (4 at 2.50, 6 at 2.54 and 1 at 2.59 Å), 1 Ru at 2.90 Å and 8 Nb (4 at 3.14, 2 at 3.25 and 2 at 3.39 Å)", "Nb2": "11 B at 2.37 to 2.50 Å, 2 Ru at 2.84 and 2.85 Å and 7 Nb at 3.14 to 3.47 Å", "Ru": "10 B (4 at 2.21, 4 at 2.23 and 2 at 2.37 Å) and 5 Nb (2 at 2.84, 2 at 2.85 and 1 at 2.90 Å)", "B1": "2 B at 1.86 Å (98° apart), 2 Ru at 2.37 Å and 5 Nb (4 at 2.44 and 1 at 2.59 Å)", "B2": "3 B (1 at 1.70 and 2 at 1.85 Å) and 6 Nb (1 at 2.37, 2 at 2.50 and 3 at 2.54 Å)", "B3 and B4": "3 B at 1.68 to 1.86 Å, 2 Ru at 2.21 to 2.23 Å and 4 Nb at 2.42 to 2.50 Å"}, "shortest_distances_of_other_pairs_Å": {"Ru–Ru": 3.25}, "lowest_mixture_of_other_formulas": [{"formula": "Nb5B12", "space_group": "R-3m", "share_of_atoms": 0.515, "formation_energy_eV_per_atom": -0.719, "structure_is_from": "our own calculations"}, {"formula": "Nb2B3", "space_group": "Cmcm", "share_of_atoms": 0.303, "formation_energy_eV_per_atom": -0.819, "structure_is_from": "the Materials Project"}, {"formula": "RuB", "space_group": "P-6m2", "share_of_atoms": 0.182, "formation_energy_eV_per_atom": -0.356, "structure_is_by_analogy": true}], "energy_above_that_mixture_meV_per_atom": 69}, "structure": {"cell": {"a": 3.254, "b": 14.432, "c": 8.892}, "sites": [["Nb", "4c", 0, 0.2499, 0.25], ["Nb", "8f", 0, 0.1084, 0.5548], ["Ru", "4c", 0, 0.0486, 0.25], ["B", "4c", 0, 0.4294, 0.25], ["B", "8f", 0, 0.2721, 0.5335], ["B", "8f", 0, 0.3657, 0.6493], ["B", "8f", 0, 0.4862, 0.5917]], "relaxed_in": "r²SCAN", "before_relaxation": {"source": "a calculated one from the Alexandria database", "space_group": "Cmcm", "cell": {"a": 3.271, "b": 14.534, "c": 8.927}, "sites": [["Nb", "4c", 0, 0.2498, 0.25], ["Nb", "8f", 0, 0.1088, 0.5554], ["Ru", "4c", 0, 0.0489, 0.25], ["B", "4c", 0, 0.4294, 0.25], ["B", "8f", 0, 0.2722, 0.5332], ["B", "8f", 0, 0.3659, 0.6492], ["B", "8f", 0, 0.4863, 0.5919]]}}, "notes_on_the_results": {"notes": ["No lower state came from starting with parallel spins."]}, "run_times": {"relaxation_and_ground_state": ["The learned potential PET-MAD, first guess at the structure, which DFT may not use (22 atoms): 17 s on 4 vCPUs (Intel Xeon).", "r²SCAN single point, 2 runs (22 atoms): 13 s (192 k-points, light settings) and 17 s (81 k-points, spin-polarised) on 4 vCPUs (AMD EPYC).", "r²SCAN single point, 3 runs (22 atoms): from 8 s (450 k-points) to 11 s (192 k-points, spin-polarised, light settings) on 16 vCPUs (AMD EPYC), summing to 30 s.", "r²SCAN relaxation, 2 runs (22 atoms): 13 s (240 k-points, 5 steps) and 26 s (450 k-points, 4 steps) on 16 vCPUs (AMD EPYC).", "r²SCAN single point with band energies (22 atoms, 240 k-points, bands at 208 k-points): 15 s on 16 vCPUs (AMD EPYC).", "Together these used 26 vCPU-minutes."]}}